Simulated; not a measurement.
{"formula": "CoCr3P6Te2O24", "space_group": "P1", "property": "Bader charges", "method": {"name": "r²SCAN+U (U = 2.3 eV on Co and 1 eV on Cr), with Bader's analysis of the density", "program": "our DFT code", "known_error": "In our tests on over 100 crystals, our DFT code's and VASP's mean charges of an element differed by 0.01 e in the median, and by about 0.3 e at most, in perchlorates, where our DFT code's match a calculation with all the electrons."}, "notes": ["Sites are numbered by element in the order of the structure's list, and are given only where an element's atoms differ by 0.05 e or more.", "A Bader charge is not an oxidation state: in a salt it's usually smaller, and in an alloy it also counts how the atoms share the space.", "Our own script averages the atoms' charges, and gives any maximum of the density on a bond between two like atoms of a non-metal or metalloid to those atoms.", "The values leave out spin–orbit coupling.", "The remaining notes are on the crystal's structure and ground state.", "In our tests on oxides, the gap in r²SCAN with a U missed measured ones by 0.5 eV on average, and was about as often too wide as too narrow.", "With spin–orbit coupling a gap in r²SCAN+U is usually too narrow, so it needn't be nearer the real one than the gap without.", "r²SCAN+U can choose the wrong magnetic order, or give one to a crystal that really has none.", "With a U, an order of the d orbitals can distort a crystal far more than it really does."], "caution": "The crystal's structure or ground state is in some doubt; see the notes after the results.", "values": {"mean_charges_e": {"Co": 1.47, "Cr": 2.02, "P": 3.88, "Te": 2.19, "O": -1.47}, "charges_of_unlike_sites_e": {"Te1": 1.87, "Te2": 2.52, "O1": -1.5, "O2": -1.51, "O3": -1.38, "O4": -1.52, "O5": -1.52, "O6": -1.46, "O7": -1.38, "O8": -1.49, "O9": -1.49, "O10": -1.38, "O11": -1.47, "O12": -1.51, "O13": -1.51, "O14": -1.47, "O15": -1.44, "O16": -1.5, "O17": -1.49, "O18": -1.39, "O19": -1.46, "O20": -1.51, "O21": -1.5, "O22": -1.38, "O23": -1.48, "O24": -1.49}, "mean_basin_volumes_Å3": {"Co": 9.9, "Cr": 7.7, "P": 2.9, "Te": 20.0, "O": 15.0}}, "structure": {"cell": {"a": 8.464, "b": 8.479, "c": 8.695, "alpha": 61.33, "beta": 61.93, "gamma": 60.19}, "sites": [["Co", "1a", 0, 0, 0], ["Cr", "1a", 0.1919, 0.1864, 0.4449], ["Cr", "1a", 0.4892, 0.4775, 0.5472], ["Cr", "1a", 0.7025, 0.684, 0.925], ["P", "1a", 0.0899, 0.7787, 0.7599], ["P", "1a", 0.2989, 0.5774, 0.2546], ["P", "1a", 0.396, 0.0725, 0.7446], ["P", "1a", 0.5767, 0.8731, 0.2458], ["P", "1a", 0.8008, 0.378, 0.7434], ["P", "1a", 0.8624, 0.2955, 0.2571], ["Te", "1a", 0.334, 0.3422, 0.9671], ["Te", "1a", 0.8612, 0.8516, 0.4308], ["O", "1a", 0.0168, 0.288, 0.3045], ["O", "1a", 0.0397, 0.7835, 0.948], ["O", "1a", 0.0883, 0.7421, 0.2496], ["O", "1a", 0.1303, 0.9487, 0.5977], ["O", "1a", 0.2431, 0.0237, 0.9192], ["O", "1a", 0.2857, 0.4049, 0.2496], ["O", "1a", 0.2912, 0.595, 0.7499], ["O", "1a", 0.2996, 0.5555, 0.4375], ["O", "1a", 0.3754, 0.1152, 0.5637], ["O", "1a", 0.3918, 0.265, 0.7474], ["O", "1a", 0.3946, 0.0538, 0.25], ["O", "1a", 0.4502, 0.6422, 0.0865], ["O", "1a", 0.556, 0.7015, 0.414], ["O", "1a", 0.5974, 0.9283, 0.7448], ["O", "1a", 0.6525, 0.3693, 0.6941], ["O", "1a", 0.6533, 0.8427, 0.064], ["O", "1a", 0.6686, 0.3158, 0.4015], ["O", "1a", 0.7316, 0.9222, 0.2598], ["O", "1a", 0.7341, 0.5829, 0.746], ["O", "1a", 0.7989, 0.2322, 0.9331], ["O", "1a", 0.8569, 0.4368, 0.0678], ["O", "1a", 0.9282, 0.0804, 0.2539], ["O", "1a", 0.9494, 0.7272, 0.7448], ["O", "1a", 0.9966, 0.3432, 0.5976]], "relaxed_in": "r²SCAN+U (U = 2.3 eV on Co and 1 eV on Cr)", "starting_structure": "a calculated one from the Materials Project"}, "ground_state": {"method": "r²SCAN+U", "program": "our DFT code", "energy_above_hull_meV_per_atom": 91, "magnetic_order": "ferrimagnetic", "kind_of_order_is_decided_in_this_method": false}, "notes_on_the_results": {"notes": ["The remaining notes are on the crystal's structure and ground state.", "The crystal's relaxation moved far from the starting structure.", "The crystal's relaxation began in space group R3 with 36 atoms in the primitive cell, and didn't keep that symmetry.", "The magnetic order is undecided, since the lowest states are too close to rank with confidence.", "The ground state's band edges weren't searched for again with spin–orbit coupling, so its gap with that may be too wide."]}, "run_times": {"this_property": ["Our DFT code, r²SCAN+U single point with Bader charges (36 atoms, 108 k-points, spin-polarised): 3.9 min on 16 vCPUs (AMD EPYC)."]}}